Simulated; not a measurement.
{"formula": "CsAgIrF6", "space_group": "C2", "property": "effective masses", "method": {"name": "r²SCAN without spin–orbit coupling or phonons, as the bare bands' conductivity masses, averaged over each edge's carriers at 300 K", "program": "The DFT code and BoltzTraP2 26.3.1"}, "notes": ["A carrier's mass is the harmonic mean over directions.", "The distance to the next band is the least at one k-point, among the states within 0.1 eV of the edge.", "A density-of-states mass is that of one band with both spins which would hold as many carriers.", "Spin–orbit coupling on its heavy atoms can change the masses markedly.", "The moments are held in their order, which a real crystal may have lost at 300 K. Another order, even of nearly the same energy, can halve or double a heavy mass.", "Values are capped at 50 mₑ. A heavier mass is only rough, and the interpolation's noise can make it far too light.", "Coordinates of k are in the reciprocal axes of the conventional cell.", "The remaining notes are on the crystal's structure and ground state.", "With spin–orbit coupling a gap in r²SCAN is usually too narrow, so it needn't be nearer the real one than the gap without.", "The magnetic orders were compared without spin–orbit coupling, which is strong on Ir, and can change which is lowest.", "r²SCAN can choose the wrong magnetic order, or give one to a crystal that really has none."], "caution": "Some of these results are doubtful; see the notes after them.", "values": {"electron_mass_mₑ": "over 50", "electron_masses_by_direction_mₑ": {"at 3° from [101]": "over 50", "along b": "over 50", "at 5° from [10−1]": "over 50"}, "electron_density_of_states_mass_mₑ": 25, "effective_density_of_conduction_states_at_300_K_per_cm3": 3.1e+21, "conduction_bottom_at": "Γ", "distance_to_the_next_conduction_band_of_its_spin_eV": 2.62, "distance_to_the_conduction_bottom_of_the_other_spin_eV": 2.58, "hole_mass_mₑ": 26, "hole_masses_by_direction_mₑ": {"at 2° from a": 11, "along b": "over 50", "at 2° from the normal to the ab plane": "over 50"}, "hole_density_of_states_mass_mₑ": 15, "effective_density_of_valence_states_at_300_K_per_cm3": 1.4e+21, "valence_top_at": "near k = (0.57, 0, −0.33)", "distance_to_the_next_valence_band_of_its_spin_eV": 0.03, "distance_to_the_valence_top_of_the_other_spin_eV": 0.22}, "structure": {"cell": {"a": 6.24, "b": 10.065, "c": 6.066, "beta": 91.22}, "sites": [["Cs", "2a", 0, 0, 0], ["Ag", "2b", 0, 0.6871, 0.5], ["Ir", "2b", 0, 0.3371, 0.5], ["F", "4c", 0.1365, 0.4765, 0.6705], ["F", "4c", 0.1464, 0.2037, 0.6745], ["F", "4c", 0.2461, 0.8328, 0.6916]], "relaxed_in": "r²SCAN", "starting_structure": "a calculated one from the Alexandria database"}, "ground_state": {"method": "r²SCAN", "program": "dft", "energy_above_hull_meV_per_atom": 26, "magnetic_order": "ferromagnetic", "kind_of_order_is_decided_in_this_method": false}, "notes_on_the_results": {"notes": ["Electrons, whose edge lies at Γ: 87 mₑ at 3° from [101], 170 along b and 940 at 5° from [10−1], with a harmonic mean of 160. Their density-of-states mass, that of one band with both spins which would hold as many carriers as all their valleys do, is 24.6 mₑ. At the edge's own wavevector, the next band of its spin lies 2.62 eV higher. Among the states within 0.1 eV of the edge, that vertical distance is no smaller. The other spin's edge lies about 2.58 eV higher.", "Holes, whose edge lies at a point near k = (0.57, 0, −0.33): 10.7 mₑ at 2° from a, 64 along b and 170 at 2° from the normal to the ab plane, with a harmonic mean of 26.0. Their density-of-states mass, that of one band with both spins which would hold as many carriers as all their valleys do, is 14.6 mₑ. At the edge's own wavevector, the next band of its spin lies 0.09 eV lower. Among the states within 0.1 eV of the edge, that vertical distance falls to about 0.03 eV. The other spin's edge lies about 0.22 eV lower.", "The gap of these bands, 0.56 eV, is well under HSE06's, 2.15, so their edges may be other states than the real ones, or have other shapes.", "The remaining notes are on the crystal's structure and ground state.", "The crystal's relaxation began in space group P312 with 9 atoms in the primitive cell, and didn't keep that symmetry.", "The magnetic order is undecided, since the lowest states are too close to rank with confidence.", "Without a U, the gap in r²SCAN of a compound with moments on an open d shell can be several times too narrow."], "on_the_method": {"known_error": "We have no test on magnets or on bands as narrow as its electrons' and holes', whose masses depend strongly on the functional, and whose real carriers often hop as small polarons."}}, "run_times": {"this_property": ["r²SCAN single point with band energies, 5 runs (9 atoms, 192 k-points, spin-polarised): from 14 s (bands at 86 k-points) to 60 s (bands at 320 k-points) on 16 vCPUs, summing to 2.2 min.", "BoltzTraP2, band interpolation and Boltzmann transport (9 atoms, 5 bands, 189 irreducible k-points): 4 s on 4 vCPUs (AMD EPYC).", "Together these used 35 vCPU-minutes."]}}